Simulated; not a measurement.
{"formula": "Y3Ag4Ga4", "space_group": "Immm", "property": "optical response and colour of a metal", "method": {"name": "r²SCAN", "program": "dft", "known_error": "In our tests on 21 metals, its reflectance near 633 nm missed the measured one by 4 percentage points in the median, but by 19 to 28 in copper, TiN and AuAl₂, and in an earlier test by 38 in VN."}, "notes": ["The spectrum is that of independent particles, without local fields or spin–orbit coupling. The free electrons' damping isn't calculated, but taken as 0.1 eV. The transitions between bands are smeared by 0.1 eV, and their lifetimes, which would smooth peaks and dips, are left out.", "A reflectance is a flat surface's at normal incidence, and the colour is that of its mirror reflection in daylight. They and ε are means over polarisations. The film is free-standing and has that mean ε, and the sunlight is AM1.5G. The sphere is far smaller than the wavelength, and a value for a range is a mean over photon energy. The dip is the lowest clear local minimum from 390 to 750 nm, and its place is only rough.", "r²SCAN puts the filled d bands of Ag too high, so any transitions from them begin too low, in a true metal by some tenths of an eV.", "The lowest plasmon is taken as the first energy at which ε₁ rises through zero with an ε₂ under 2, or under 5 if that zero is sharp. The strongest peak of energy loss can lie far higher. Over 8 eV ε₁ often grazes zero, so the plasmon can be many eV wide, and another zero could have counted. Its energy hasn't been tested against measurement."], "structure": {"cell": {"a": 3.573, "b": 4.519, "c": 27.629}, "sites": [["Y", "2a", 0, 0, 0], ["Y", "4j", 0.5, 0, 0.3573], ["Ag", "4i", 0, 0, 0.2603], ["Ag", "4j", 0.5, 0, 0.0929], ["Ga", "4i", 0, 0, 0.4534], ["Ga", "4j", 0.5, 0, 0.1866]], "relaxed_in": "r²SCAN", "starting_structure": "a calculated one from the Alexandria database"}, "values": {"unscreened_plasma_energy_of_free_electrons_eV": 4.2, "least_unscreened_plasma_energy_over_polarisations_eV": 2.66, "polarisation_of_plasmon_and_onset": "along a", "lowest_plasmon_eV": 12.57, "interband_onset_eV": null, "reflectance_percent": {"450 nm": 40, "550 nm": 45, "633 nm": 54, "650 nm": 56}, "permittivity_at_633_nm": {"ε1": -4.0, "ε2": 11}, "dip_in_reflectance": {"wavelength_nm": 430, "reflectance_percent": 39}, "interband_ε2": {"0.5 eV": 69, "0.75 eV": 47, "1 eV": 32, "1.25 eV": 24, "1.5 eV": 17, "2 eV": 11, "3 eV": 9.8, "5 eV": 7.4}, "plasmonic_quality_−ε1/ε2_at_633_nm": 0.36, "colour_CIELAB": {"L*": 74, "a*": 5, "b*": 7, "C*": 9}, "sunlight_absorbed_by_an_opaque_piece_percent": 41, "daylight_through_a_10_nm_film_percent": 40, "width_of_hyperbolic_range_eV": 0.0, "absorption_of_a_small_sphere_in_water_um2_per_um3": {"400 to 700 nm": 22, "700 to 1350 nm": 6.3}, "mean_interband_ε2_from_800_to_2500_nm": 35}, "ground_state": {"method": "r²SCAN", "program": "dft", "energy_above_hull_meV_per_atom": 44, "magnetic_order": "none"}, "notes_on_the_results": {"notes": ["The free electrons' plasma energy is 4.20 eV (5.6 along a, 3.8 along b and 2.7 along c). The plasmon is given for light polarised along a, where the crystal conducts best. With the transitions between bands, the lowest plasmon lies at 12.57 eV, where that polarisation's ε₁ rises through zero and ε₂, with the free electrons' part, is 0.82.", "For light polarised along a, the ε₂ of the transitions between bands is already over 1 at 0.3 eV, the lowest energy that is looked at, so no onset is given. A clear window, in which it stays under 1 just above the plasmon, is looked for only where the plasmon lies under 5 eV.", "At 633 nm, by axis, ε is −6.2 + 10i along a, −1.1 + 12i along b and −4.7 + 11i along c. Depending on the polarisation, it reflects 59% along a, 48% along b and 55% along c, a contrast of 11 points.", "The absorption of a small sphere of it in water has no strong, clear peak between 0.5 and 5 eV, but rises to 74 μm² per μm³ by 5 eV. The sphere's plasmon needs ε₁ near −3.5 and a small ε₂.", "From 2.35 eV to 4.37 eV, ε₁ is negative for one polarisation and positive for another, and that is the widest of several such stretches. But to count as hyperbolic it has to be larger in size than ε₂ in both, and no such range is 0.05 eV wide. Within that stretch it comes nearest at 2.76 eV, where ε is −2.8 + 11i along a, 3.7 + 8.6i along b and 2.6 + 9.0i along c."]}, "run_times": {"this_property": ["r²SCAN single point with independent-particle optics (11 atoms, 288 k-points, 164 bands, k·p interpolation between the k-points): 2.9 min on 4 vCPUs (AMD EPYC)."]}}